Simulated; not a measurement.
{"series": "Core levels after adsorption of iPrOH on fluorinated crystalline oxides", "what_changes": "the oxide", "about": "These values are gathered from the members' own records, and the series may have further members that aren't given here. A pair of members is compared in the methods that have both. The methods disagree on it if two put it in opposite orders, each by more than any stated margin, and it's otherwise too close to tell if one is within that margin. Signs are counted likewise. A percentage is null where the mean size is within the margin. Agreement between methods doesn't show that they're right.", "quantities": [{"quantity": "O 1s binding energy from the clean face's vacuum level, in eV", "methods_and_checks": ["Plane-wave PAW DFT in VASP 6.6.1, as the difference of total energies with and without a core hole, corrected on a surface for the hole's periodic images. Each functional takes the same structure, which r²SCAN+rVV10 in our DFT code relaxed, mostly from a learned potential's proposal. Each element's binding energies are tied to one measured line, so the functionals' agreement on their size shows little, and it's their changes between members that test them. The runs have a frozen core, and on our test molecules r²SCAN's 2p shifts of Al, Si, P and S were on average 6 to 7% larger than all-electron PySCF's, by up to 0.6 eV, and some metals' were off by as large a share or more. A small shift whose initial- and final-state parts nearly cancel can be off by a larger one. A member with unlike atoms of an element gives the sort that its note names. Unless the quantity names an element, that atom can be of another element from one member to the next, as the one that binds comes first. Outside metals each face has its own zero, its vacuum level, so a change of binding energy between faces includes that of their potentials, and spectra wouldn't show it as it stands. Members can differ in their site and coverage, and their own records have the known errors."], "members": [{"member": "fluorinated anatase TiO₂(101), with 5.2 terminal F and 5.2 bridging F per nm²", "note": "1s of O in iPrOH, bonded to H and C, and to Ti of the surface; its sort is unchecked against measurements", "r²SCAN": 539.43, "HSE06": 539.55, "PBEsol": 539.34}, {"member": "fluorinated wurtzite ZnO(10-10), with 11.9 F per nm²", "note": "1s of O in iPrOH, bonded to H and C, and to Zn of the surface; its sort is unchecked against measurements", "r²SCAN": 539.74, "HSE06": 539.85, "PBEsol": 539.64}, {"member": "fluorinated monoclinic HfO₂(-111), with 18.3 F per nm²", "note": "1s of O in iPrOH, bonded to H and C, and to Hf of the surface; its sort is unchecked against measurements", "r²SCAN": 539.55, "HSE06": 539.61, "PBEsol": 539.51}], "agreement": {"margin": 0.1, "all methods": {"on_each_member's_sign": {"agree": 3, "disagree": 0}, "on_each_pair's_order": {"agree": 2, "disagree": 0, "too_close_to_tell": 1}}, "HSE06 against r²SCAN": {"on_each_member's_sign": {"agree": 3, "disagree": 0}, "on_each_pair's_order": {"agree": 2, "disagree": 0, "too_close_to_tell": 1}, "mean_difference": 0.0967, "mean_absolute_difference_as_percent_of_the_mean_size": 0.0, "mean_absolute_difference_in_changes_between_members_as_percent_of_their_mean_size": 19.4}, "PBEsol against r²SCAN": {"on_each_member's_sign": {"agree": 3, "disagree": 0}, "on_each_pair's_order": {"agree": 3, "disagree": 0}, "mean_difference": -0.0767, "mean_absolute_difference_as_percent_of_the_mean_size": 0.0, "mean_absolute_difference_in_changes_between_members_as_percent_of_their_mean_size": 19.4}}}, {"quantity": "shift from free iPrOH's O bonded to H and C, in eV", "methods_and_checks": ["Plane-wave PAW DFT in VASP 6.6.1, as the difference of total energies with and without a core hole, corrected on a surface for the hole's periodic images. Each functional takes the same structure, which r²SCAN+rVV10 in our DFT code relaxed, mostly from a learned potential's proposal. Each element's binding energies are tied to one measured line, so the functionals' agreement on their size shows little, and it's their changes between members that test them. The runs have a frozen core, and on our test molecules r²SCAN's 2p shifts of Al, Si, P and S were on average 6 to 7% larger than all-electron PySCF's, by up to 0.6 eV, and some metals' were off by as large a share or more. A small shift whose initial- and final-state parts nearly cancel can be off by a larger one. A member with unlike atoms of an element gives the sort that its note names. Unless the quantity names an element, that atom can be of another element from one member to the next, as the one that binds comes first. Outside metals each face has its own zero, its vacuum level, so a change of binding energy between faces includes that of their potentials, and spectra wouldn't show it as it stands. Members can differ in their site and coverage, and their own records have the known errors."], "members": [{"member": "fluorinated anatase TiO₂(101), with 5.2 terminal F and 5.2 bridging F per nm²", "note": "1s of O in iPrOH, bonded to H and C, and to Ti of the surface; counted from free iPrOH's O bonded to H and C; its sort is unchecked against measurements", "r²SCAN": 0.93, "HSE06": 1.06, "PBEsol": 0.78}, {"member": "fluorinated wurtzite ZnO(10-10), with 11.9 F per nm²", "note": "1s of O in iPrOH, bonded to H and C, and to Zn of the surface; counted from free iPrOH's O bonded to H and C; its sort is unchecked against measurements", "r²SCAN": 1.24, "HSE06": 1.35, "PBEsol": 1.08}, {"member": "fluorinated monoclinic HfO₂(-111), with 18.3 F per nm²", "note": "1s of O in iPrOH, bonded to H and C, and to Hf of the surface; counted from free iPrOH's O bonded to H and C; its sort is unchecked against measurements", "r²SCAN": 1.06, "HSE06": 1.12, "PBEsol": 0.94}], "agreement": {"margin": 0.1, "all methods": {"on_each_member's_sign": {"agree": 3, "disagree": 0}, "on_each_pair's_order": {"agree": 2, "disagree": 0, "too_close_to_tell": 1}}, "HSE06 against r²SCAN": {"on_each_member's_sign": {"agree": 3, "disagree": 0}, "on_each_pair's_order": {"agree": 2, "disagree": 0, "too_close_to_tell": 1}, "mean_difference": 0.1, "mean_absolute_difference_as_percent_of_the_mean_size": 9.3, "mean_absolute_difference_in_changes_between_members_as_percent_of_their_mean_size": 22.6}, "PBEsol against r²SCAN": {"on_each_member's_sign": {"agree": 3, "disagree": 0}, "on_each_pair's_order": {"agree": 3, "disagree": 0}, "mean_difference": -0.143, "mean_absolute_difference_as_percent_of_the_mean_size": 13.3, "mean_absolute_difference_in_changes_between_members_as_percent_of_their_mean_size": 12.9}}}, {"quantity": "C 1s binding energy from the clean face's vacuum level, in eV", "methods_and_checks": ["Plane-wave PAW DFT in VASP 6.6.1, as the difference of total energies with and without a core hole, corrected on a surface for the hole's periodic images. Each functional takes the same structure, which r²SCAN+rVV10 in our DFT code relaxed, mostly from a learned potential's proposal. Each element's binding energies are tied to one measured line, so the functionals' agreement on their size shows little, and it's their changes between members that test them. The runs have a frozen core, and on our test molecules r²SCAN's 2p shifts of Al, Si, P and S were on average 6 to 7% larger than all-electron PySCF's, by up to 0.6 eV, and some metals' were off by as large a share or more. A small shift whose initial- and final-state parts nearly cancel can be off by a larger one. A member with unlike atoms of an element gives the sort that its note names. Unless the quantity names an element, that atom can be of another element from one member to the next, as the one that binds comes first. Outside metals each face has its own zero, its vacuum level, so a change of binding energy between faces includes that of their potentials, and spectra wouldn't show it as it stands. Members can differ in their site and coverage, and their own records have the known errors."], "members": [{"member": "fluorinated anatase TiO₂(101), with 5.2 terminal F and 5.2 bridging F per nm²", "note": "1s of C in iPrOH, bonded to H, O and 2 C; its sort is unchecked against measurements", "r²SCAN": 292.85, "HSE06": 293.01, "PBEsol": 292.76}, {"member": "fluorinated wurtzite ZnO(10-10), with 11.9 F per nm²", "note": "1s of C in iPrOH, bonded to H, O and 2 C; its sort is unchecked against measurements", "r²SCAN": 293.24, "HSE06": 293.43, "PBEsol": 293.12}, {"member": "fluorinated monoclinic HfO₂(-111), with 18.3 F per nm²", "note": "1s of C in iPrOH, bonded to H, O and 2 C; its sort is unchecked against measurements", "r²SCAN": 292.86, "HSE06": 292.98, "PBEsol": 292.82}], "agreement": {"margin": 0.1, "all methods": {"on_each_member's_sign": {"agree": 3, "disagree": 0}, "on_each_pair's_order": {"agree": 2, "disagree": 0, "too_close_to_tell": 1}}, "HSE06 against r²SCAN": {"on_each_member's_sign": {"agree": 3, "disagree": 0}, "on_each_pair's_order": {"agree": 2, "disagree": 0, "too_close_to_tell": 1}, "mean_difference": 0.157, "mean_absolute_difference_as_percent_of_the_mean_size": 0.1, "mean_absolute_difference_in_changes_between_members_as_percent_of_their_mean_size": 17.9}, "PBEsol against r²SCAN": {"on_each_member's_sign": {"agree": 3, "disagree": 0}, "on_each_pair's_order": {"agree": 2, "disagree": 0, "too_close_to_tell": 1}, "mean_difference": -0.0833, "mean_absolute_difference_as_percent_of_the_mean_size": 0.0, "mean_absolute_difference_in_changes_between_members_as_percent_of_their_mean_size": 20.5}}}, {"quantity": "shift from free iPrOH's C bonded to H, O and 2 C, in eV", "methods_and_checks": ["Plane-wave PAW DFT in VASP 6.6.1, as the difference of total energies with and without a core hole, corrected on a surface for the hole's periodic images. Each functional takes the same structure, which r²SCAN+rVV10 in our DFT code relaxed, mostly from a learned potential's proposal. Each element's binding energies are tied to one measured line, so the functionals' agreement on their size shows little, and it's their changes between members that test them. The runs have a frozen core, and on our test molecules r²SCAN's 2p shifts of Al, Si, P and S were on average 6 to 7% larger than all-electron PySCF's, by up to 0.6 eV, and some metals' were off by as large a share or more. A small shift whose initial- and final-state parts nearly cancel can be off by a larger one. A member with unlike atoms of an element gives the sort that its note names. Unless the quantity names an element, that atom can be of another element from one member to the next, as the one that binds comes first. Outside metals each face has its own zero, its vacuum level, so a change of binding energy between faces includes that of their potentials, and spectra wouldn't show it as it stands. Members can differ in their site and coverage, and their own records have the known errors."], "members": [{"member": "fluorinated anatase TiO₂(101), with 5.2 terminal F and 5.2 bridging F per nm²", "note": "1s of C in iPrOH, bonded to H, O and 2 C; counted from free iPrOH's C bonded to H, O and 2 C; its sort is unchecked against measurements", "r²SCAN": 0.59, "HSE06": 0.71, "PBEsol": 0.45}, {"member": "fluorinated wurtzite ZnO(10-10), with 11.9 F per nm²", "note": "1s of C in iPrOH, bonded to H, O and 2 C; counted from free iPrOH's C bonded to H, O and 2 C; its sort is unchecked against measurements", "r²SCAN": 0.99, "HSE06": 1.12, "PBEsol": 0.82}, {"member": "fluorinated monoclinic HfO₂(-111), with 18.3 F per nm²", "note": "1s of C in iPrOH, bonded to H, O and 2 C; counted from free iPrOH's C bonded to H, O and 2 C; its sort is unchecked against measurements", "r²SCAN": 0.61, "HSE06": 0.67, "PBEsol": 0.51}], "agreement": {"margin": 0.1, "all methods": {"on_each_member's_sign": {"agree": 3, "disagree": 0}, "on_each_pair's_order": {"agree": 2, "disagree": 0, "too_close_to_tell": 1}}, "HSE06 against r²SCAN": {"on_each_member's_sign": {"agree": 3, "disagree": 0}, "on_each_pair's_order": {"agree": 2, "disagree": 0, "too_close_to_tell": 1}, "mean_difference": 0.103, "mean_absolute_difference_as_percent_of_the_mean_size": 14.2, "mean_absolute_difference_in_changes_between_members_as_percent_of_their_mean_size": 17.5}, "PBEsol against r²SCAN": {"on_each_member's_sign": {"agree": 3, "disagree": 0}, "on_each_pair's_order": {"agree": 2, "disagree": 0, "too_close_to_tell": 1}, "mean_difference": -0.137, "mean_absolute_difference_as_percent_of_the_mean_size": 18.7, "mean_absolute_difference_in_changes_between_members_as_percent_of_their_mean_size": 17.5}}}, {"quantity": "shift from free iPrOH's C bonded to 3 H and C, in eV", "methods_and_checks": ["Plane-wave PAW DFT in VASP 6.6.1, as the difference of total energies with and without a core hole, corrected on a surface for the hole's periodic images. Each functional takes the same structure, which r²SCAN+rVV10 in our DFT code relaxed, mostly from a learned potential's proposal. Each element's binding energies are tied to one measured line, so the functionals' agreement on their size shows little, and it's their changes between members that test them. The runs have a frozen core, and on our test molecules r²SCAN's 2p shifts of Al, Si, P and S were on average 6 to 7% larger than all-electron PySCF's, by up to 0.6 eV, and some metals' were off by as large a share or more. A small shift whose initial- and final-state parts nearly cancel can be off by a larger one. A member with unlike atoms of an element gives the sort that its note names. Unless the quantity names an element, that atom can be of another element from one member to the next, as the one that binds comes first. Outside metals each face has its own zero, its vacuum level, so a change of binding energy between faces includes that of their potentials, and spectra wouldn't show it as it stands. Members can differ in their site and coverage, and their own records have the known errors."], "members": [{"member": "fluorinated anatase TiO₂(101), with 5.2 terminal F and 5.2 bridging F per nm²", "note": "1s of C in iPrOH, bonded to 3 H and C; counted from free iPrOH's C bonded to 3 H and C (the mean of 2 such atoms, at 290.64 eV in r²SCAN, which lie from 290.56 to 290.73); its sort is unchecked against measurements", "r²SCAN": 0.39, "HSE06": 0.47, "PBEsol": 0.27}, {"member": "fluorinated wurtzite ZnO(10-10), with 11.9 F per nm²", "note": "1s of C in iPrOH, bonded to 3 H and C; counted from free iPrOH's C bonded to 3 H and C (the one at 290.73 eV in r²SCAN, 1.52 Å from its heavy neighbour); its sort is unchecked against measurements. Of its like atoms that share a line, only the one with the hole gives the shift. They differ in the gas, so a step to another member can include a change of atom.", "r²SCAN": 0.34, "HSE06": 0.45, "PBEsol": 0.18}, {"member": "fluorinated monoclinic HfO₂(-111), with 18.3 F per nm²", "note": "1s of C in iPrOH, bonded to 3 H and C; counted from free iPrOH's C bonded to 3 H and C (the mean of 2 such atoms, at 290.64 eV in r²SCAN, which lie from 290.56 to 290.73); its sort is unchecked against measurements", "r²SCAN": 0.4, "HSE06": 0.43, "PBEsol": 0.32}], "agreement": {"margin": 0.1, "all methods": {"on_each_member's_sign": {"agree": 3, "disagree": 0}, "on_each_pair's_order": {"agree": 0, "disagree": 0, "too_close_to_tell": 3}}, "HSE06 against r²SCAN": {"on_each_member's_sign": {"agree": 3, "disagree": 0}, "on_each_pair's_order": {"agree": 0, "disagree": 0, "too_close_to_tell": 3}, "mean_difference": 0.0733, "mean_absolute_difference_as_percent_of_the_mean_size": 19.5, "mean_absolute_difference_in_changes_between_members_as_percent_of_their_mean_size": null}, "PBEsol against r²SCAN": {"on_each_member's_sign": {"agree": 3, "disagree": 0}, "on_each_pair's_order": {"agree": 0, "disagree": 0, "too_close_to_tell": 3}, "mean_difference": -0.12, "mean_absolute_difference_as_percent_of_the_mean_size": 31.9, "mean_absolute_difference_in_changes_between_members_as_percent_of_their_mean_size": null}}}, {"quantity": "shift from the substrate's own line, of a surface atom that the species has changed, in eV", "methods_and_checks": ["Plane-wave PAW DFT in VASP 6.6.1, as the difference of total energies with and without a core hole, corrected on a surface for the hole's periodic images. Each functional takes the same structure, which r²SCAN+rVV10 in our DFT code relaxed, mostly from a learned potential's proposal. Each element's binding energies are tied to one measured line, so the functionals' agreement on their size shows little, and it's their changes between members that test them. The runs have a frozen core, and on our test molecules r²SCAN's 2p shifts of Al, Si, P and S were on average 6 to 7% larger than all-electron PySCF's, by up to 0.6 eV, and some metals' were off by as large a share or more. A small shift whose initial- and final-state parts nearly cancel can be off by a larger one. A member with unlike atoms of an element gives the sort that its note names. Unless the quantity names an element, that atom can be of another element from one member to the next, as the one that binds comes first. Outside metals each face has its own zero, its vacuum level, so a change of binding energy between faces includes that of their potentials, and spectra wouldn't show it as it stands. Members can differ in their site and coverage, and their own records have the known errors."], "members": [{"member": "fluorinated anatase TiO₂(101), with 5.2 terminal F and 5.2 bridging F per nm²", "note": "2p3/2 of surface Ti bonded to 2 F and 4 O, and to O of the species; its own record has a doubt; its sort is unchecked against measurements. Its energy was slow to settle, probably as electrons drifted into a level that the hole pulls down, so every functional's value may include some or all of that transfer.", "HSE06": 0.71, "PBEsol": 0.68}, {"member": "fluorinated wurtzite ZnO(10-10), with 11.9 F per nm²", "note": "2p3/2 of surface Zn bonded to 2 F and O, and to O of the species; its sort is unchecked against measurements", "r²SCAN": 0.82, "HSE06": 0.86, "PBEsol": 0.78}, {"member": "fluorinated monoclinic HfO₂(-111), with 18.3 F per nm²", "note": "4f7/2 of surface Hf bonded to 3 O and 4 F, and to O of the species; its sort is unchecked against measurements", "r²SCAN": 0.97, "HSE06": 1.02, "PBEsol": 0.92}]}]}